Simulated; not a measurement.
{"formula": "ZrIrSb", "space_group": "F-43m", "property": "spin–orbit splittings at the band edges", "method": {"name": "r²SCAN with spin–orbit coupling", "program": "dft", "known_error": "In our tests on 11 semiconductors with no atom heavier than tellurium, r²SCAN's split-off energies were typically 5% under the measured ones (in Carrier and Wei, arXiv:cond-mat/0403409), while its gaps are usually too narrow, and its spin splittings have had only one test against measurement (Sakano et al., arXiv:1205.3005)."}, "notes": ["The bands, and so the gap, were made self-consistent with spin–orbit coupling, with no atom moved.", "The remaining notes are on the crystal's structure and ground state.", "The gap in r²SCAN is typically 20 to 30% too narrow, by our tests.", "With spin–orbit coupling a gap in r²SCAN is usually too narrow, so it needn't be nearer the real one than the gap without."], "values": {"r²SCAN_gap_without_the_coupling_eV": 1.67, "r²SCAN_gap_with_the_coupling_eV": 1.5, "valence_top_at": "Γ", "conduction_bottom_at": "X", "valence_split_off_energy_eV": 0.63, "valence_spin_splitting_meV": 0, "conduction_spin_splitting_meV": 0, "conduction_spin_splitting_coefficient_α_eV_Å": "under 0.05"}, "measured": ["Measured: optical gap 1.9 eV (diffuse reflectance)."], "structure": {"cell": {"a": 6.33}, "sites": [["Zr", "4a", 0, 0, 0], ["Ir", "4c", 0.25, 0.25, 0.25], ["Sb", "4b", 0.5, 0.5, 0.5]], "relaxed_in": "r²SCAN", "starting_structure": "a calculated one, made by putting other elements into a structure from the Materials Project or the Crystallography Open Database and relaxing it with the learned potential PET-OMat"}, "ground_state": {"method": "r²SCAN", "program": "dft", "energy_above_hull_meV_per_atom": 0, "magnetic_order": "none"}, "notes_on_the_results": {"notes": ["Without the coupling, the valence edge at Γ is a threefold level. With it, the edge there is fourfold, counting spins, and a twofold level lies 634 meV lower, which is the split-off energy.", "Without the coupling, the conduction edge isn't a threefold level that lies clear of the other bands, so it gets no split-off energy.", "Spins at the valence edge: the band's two branches lie within 1 meV of each other. At Γ the level is fourfold, or nearly, so no one linear coefficient describes it. In the directions that were tried, a step of 0.004 Å⁻¹ parts the two levels nearest the gap as an α of up to 0.05 eV Å would, which doesn't count.", "Spins at the conduction edge: the band's two branches lie within 1 meV of each other. Near X they have no splitting that is linear in k, or one with a coefficient under 0.05 eV Å. The fit gives about 0.028, which is too small to be resolved here."]}, "run_times": {"this_property": ["r²SCAN+SOC single point with band energies (3 atoms, 5×5×5 k-mesh, with a search for the band edges over many further k-points): 11 s on 4 vCPUs (AMD EPYC)."]}}